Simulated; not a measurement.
{"formula": "VFe3Al2", "space_group": "Cmmm", "property": "altermagnetism and spin splitting", "method": {"name": "r²SCAN", "program": "dft", "known_error": "Its classing of a given order agreed with a second analysis for all 137 antiferromagnets in our tests, so it is as sure as the calculated order and structure."}, "notes": ["The remaining notes are on the crystal's structure and ground state.", "r²SCAN puts the magnetic metals Cr, Fe and Co too low in energy beside many of their compounds, so one that has been made can seem unstable, most of all where that element is among its competing phases.", "r²SCAN can give a metal moments that are too large, or that the real one lacks, and can choose the wrong order."], "caution": "The crystal's structure or ground state is in some doubt; see the notes after the results.", "values": {"is_altermagnet": false, "largest_spin_moment_within_a_sphere_μB": 1.73}, "structure": {"cell": {"a": 4.087, "b": 12.326, "c": 5.701}, "sites": [["V", "4i", 0, 0.1623, 0], ["Fe", "4k", 0, 0, 0.2471], ["Fe", "8n", 0, 0.3301, 0.2401], ["Al", "2b", 0.5, 0, 0], ["Al", "2c", 0.5, 0, 0.5], ["Al", "4j", 0, 0.1658, 0.5]], "relaxed_in": "r²SCAN", "starting_structure": "a calculated one from the Alexandria database"}, "ground_state": {"method": "r²SCAN", "program": "dft", "energy_above_hull_meV_per_atom": 61, "magnetic_order": "antiferromagnetic", "kind_of_order_is_decided_in_this_method": false}, "notes_on_the_results": {"notes": ["In the calculated order, spins are parallel out to 2.82 Å, and opposed in half of the Fe2–Fe2 pairs at 2.84 Å and in all of the Fe1–Fe1 pairs at 2.88 Å. An element's sites are numbered as they come in the structure. The real crystal's pattern can be another.", "It isn't an altermagnet, since a translation takes one spin's atoms to the other's, which makes the two spins' bands the same at every k-point. None of the orders that were searched is one.", "The remaining notes are on the crystal's structure and ground state.", "The magnetic order is undecided, since the lowest states are too close to rank with confidence.", "In its magnetic order, a distortion strains the crystal by up to 0.6%, which is averaged out in the structure that is given."]}}